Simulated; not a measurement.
{"formula": "Ca2AlTiSi2O9F", "space_group": "P1", "property": "electronic permittivity and Born charges", "method": {"name": "HSE06 perturbation theory, with the ions held, on the structure from r²SCAN", "program": "dft", "known_error": "In our tests of HSE06 on 19 crystals without moments, the electronic permittivity was typically 2% from the measured one, and at worst 35% too low."}, "notes": ["The indices and the reflectance, at normal incidence, hold well below the gap and above the vibrations, and the polarisability is by Clausius and Mossotti's relation. A single permittivity is a mean over directions, and the single index and the reflectance follow from the mean electronic permittivity. The principal indices are listed lowest first, and the birefringence is their spread.", "Tensors have x along a and y in the plane of a and b, and a Born tensor is that of the atom at its site's listed position, with a row for each direction of the field. An element's sites are numbered in the structure's order.", "The structure's stability wasn't tested in HSE06.", "The remaining notes are on the crystal's structure and ground state.", "In a wide-gap oxide of Ti, V, Nb, Ta, Mo or W, the gap in r²SCAN is typically 0 to 15% below the measured edge of absorption, by our tests."], "caution": "The crystal's structure or ground state is in some doubt; see the notes after the results.", "values": {"electronic_permittivity": 3.1, "refractive_index": 1.76, "principal_refractive_indices": [1.725, 1.76, 1.799], "birefringence": 0.074, "reflectance_below_the_gap": 0.076, "electronic_polarisability_Å3_per_formula_unit": 17.6, "electronic_permittivity_tensor": [[3.05, -0.07, 0.04], [-0.07, 3.2, 0.06], [0.04, 0.06, 3.06]], "born_charges_e": [{"site": "Ca1", "mean": 2.4, "tensor": [[2.71, -0.14, 0.1], [-0.01, 2.37, 0.14], [-0.1, 0.16, 2.13]]}, {"site": "Ca2", "mean": 2.44, "tensor": [[2.57, -0.03, 0.01], [0.02, 2.38, 0.11], [0.11, 0.1, 2.37]]}, {"site": "Al", "mean": 3.36, "tensor": [[3.38, 0.21, -0.21], [0.07, 3.08, -0.05], [0.14, 0, 3.63]]}, {"site": "Ti", "mean": 4.63, "tensor": [[4.29, -0.1, -0.04], [-0.22, 5.11, 0.14], [0.37, 0.4, 4.47]]}, {"site": "Si1", "mean": 3.26, "tensor": [[3.04, -0.35, 0.47], [-0.29, 3.72, 0.27], [-0.07, -0.06, 3.01]]}, {"site": "Si2", "mean": 3.45, "tensor": [[3.08, -0.37, 0.2], [-0.26, 3.76, 0.15], [-0.14, -0.06, 3.49]]}, {"site": "O1", "mean": -1.95, "tensor": [[-2.3, -0.08, -0.48], [-0.16, -1.79, -0.3], [-0.33, -0.11, -1.75]]}, {"site": "O2", "mean": -1.97, "tensor": [[-2.21, -0.02, -0.45], [-0.1, -1.75, -0.29], [-0.57, -0.22, -1.95]]}, {"site": "O3", "mean": -2.06, "tensor": [[-2.2, 0.5, -0.48], [0.56, -2.38, 0.49], [-0.33, 0.39, -1.6]]}, {"site": "O4", "mean": -2.08, "tensor": [[-1.6, -0.2, -0.26], [-0.23, -3.13, -0.82], [-0.19, -0.61, -1.51]]}, {"site": "O5", "mean": -1.88, "tensor": [[-2.11, -0.01, 0.26], [0.04, -1.76, -0.09], [0.32, -0.04, -1.78]]}, {"site": "O6", "mean": -2.01, "tensor": [[-1.82, 0.05, 0.84], [0.05, -1.34, 0.39], [0.84, 0.35, -2.86]]}, {"site": "O7", "mean": -1.96, "tensor": [[-2.2, -0.02, 0.36], [-0.01, -1.7, -0.09], [0.5, -0.1, -1.98]]}, {"site": "O8", "mean": -2.16, "tensor": [[-1.51, 0.08, -0.17], [-0.08, -3.07, -1.06], [-0.28, -1.1, -1.91]]}, {"site": "O9", "mean": -2.1, "tensor": [[-1.91, 0.41, -0.52], [0.54, -2.44, 0.67], [-0.6, 0.61, -1.96]]}, {"site": "F", "mean": -1.37, "tensor": [[-1.23, 0.07, 0.38], [0.08, -1.07, 0.33], [0.32, 0.29, -1.81]]}]}, "structure": {"cell": {"a": 5.358, "b": 5.423, "c": 7.043, "alpha": 104.78, "beta": 104.12, "gamma": 105.8}, "sites": [["Ca", "1a", 0, 0, 0], ["Ca", "1a", 0.3387, 0.6746, 0.5297], ["Al", "1a", 0.6697, 0.3357, 0.7703], ["Ti", "1a", 0.6754, 0.3291, 0.2452], ["Si", "1a", 0.3473, 0.6474, 0.0104], ["Si", "1a", 0.9886, 0.0255, 0.5226], ["O", "1a", 0.0405, 0.5762, 0.8498], ["O", "1a", 0.2966, 0.0979, 0.6802], ["O", "1a", 0.3574, 0.4466, 0.1506], ["O", "1a", 0.4187, 0.9559, 0.1724], ["O", "1a", 0.5619, 0.6423, 0.8804], ["O", "1a", 0.7423, 0.2687, 0.0132], ["O", "1a", 0.772, 0.0322, 0.6495], ["O", "1a", 0.9148, 0.7136, 0.3686], ["O", "1a", 0.983, 0.2259, 0.3832], ["F", "1a", 0.5948, 0.4032, 0.5255]], "relaxed_in": "r²SCAN", "starting_structure": "a calculated one from the Materials Project"}, "ground_state": {"method": "r²SCAN", "program": "dft", "energy_above_hull_meV_per_atom": 0, "magnetic_order": "none"}, "notes_on_the_results": {"notes": ["The remaining notes are on the crystal's structure and ground state.", "Learned potentials relaxed some other structures of this formula and put them higher, and DFT didn't calculate them, so one may still be lower."]}, "run_times": {"this_property": ["HSE06 single point (16 atoms, 18 k-points): 14 s on 16 vCPUs (AMD EPYC).", "HSE06 DFPT permittivity and Born charges with their ground state (16 atoms, 18 k-points, further k-points of its own for the field's response): 56 s on 16 vCPUs (AMD EPYC).", "Together these used 19 vCPU-minutes."]}}